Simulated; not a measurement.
{"formula": "La3NbO4Se2F2", "space_group": "Pnma", "property": "point defect", "of": {"defect": "O vacancy", "site": ["O", "4c", 0.282, 0.25, 0.3999]}, "method": {"name": "r²SCAN supercell at one k-point, searched from several starting structures in PBEsol, corrected for its size, and set against HSE06's band edges", "program": "VASP 6.6.1, with our DFT code for the band edges and the permittivity, and pydefect 0.10.1 for the correction", "known_error": "Seven anion vacancies' levels were 0.6 eV from measured ones on average; formation energies were 0.5 eV off for Schottky and Frenkel pairs, nearly all in halides, and a like calculation of neutral oxygen vacancies was 0.8 eV off."}, "notes": ["In such a compound of Nb, HSE06's gap may be too wide as well as too narrow, and the levels' depths err with it. The edges' error also passes into the formation energies of charged states, and of those with a shallow or localised carrier.", "The remaining notes are on the crystal's structure and ground state.", "The gap in r²SCAN is typically 20 to 30% too narrow, by our tests."], "caution": "Some of these results are doubtful; see the notes after them.", "structure": {"cell": {"a": 11.357, "b": 4.006, "c": 18.173}, "sites": [["La", "4c", 0.004, 0.25, 0.1067], ["La", "4c", 0.0656, 0.25, 0.6987], ["La", "4c", 0.2938, 0.25, 0.9679], ["Nb", "4c", 0.1938, 0.25, 0.3046], ["O", "4c", 0.0547, 0.25, 0.2458], ["O", "4c", 0.282, 0.25, 0.3999], ["O", "4c", 0.3153, 0.25, 0.2398], ["O", "4c", 0.3277, 0.25, 0.8203], ["Se", "4c", 0.007, 0.25, 0.42], ["Se", "4c", 0.2851, 0.25, 0.5915], ["F", "4c", 0.0618, 0.25, 0.8314], ["F", "4c", 0.0692, 0.25, 0.9732]], "relaxed_in": "r²SCAN", "starting_structure": "a calculated one from the Materials Project"}, "values": {"host_band_gap_eV": 2.66, "stable_charges": [2, 1, 0], "further_charges_may_be_stable": true, "transition_levels": [{"charges": "+2/+1", "above_valence_band_eV": 1.47, "below_conduction_band_eV": 1.19}, {"charges": "+1/0", "above_valence_band_eV": 1.89, "below_conduction_band_eV": 0.77}], "formation_energy_with_fermi_level_at_valence_band_top_eV": {"+2": -1.43, "+1": 0.04, "0": 1.94}, "formation_energy_with_fermi_level_in_mid_gap_eV": 1.24, "growth_for_these_energies": {"favours_the_defect": "most", "chemical_potentials_from_elements_at_0_K_eV": {"O": -4.2}, "in_equilibrium_with": ["solid LaSeF from the Materials Project", "solid LaNb₃O₆ from our own calculations", "solid La₂O₂Se from the Materials Project", "solid La₂OSeF₂ from OQMD"]}, "opposite_growth": {"chemical_potentials_from_elements_at_0_K_eV": {"O": -2.47}, "in_equilibrium_with": ["elemental Se", "solid LaNbO₄ from the Materials Project", "solid La₂SeF₄ (structure by analogy)", "solid La₄O₄Se₃ from the Materials Project"], "adds_to_formation_energy_eV": 1.73}, "unpaired_electrons": {"+2": 0, "+1": 1, "0": 0}, "capture_of_a_carrier": {"charge_before": 1, "captures": "hole", "zero_phonon_line_eV": 1.47, "relaxation_energy_eV": 0.84, "mean_phonon_energy_meV": 48, "huang_rhys_factor": 17.5, "classical_barrier_to_nonradiative_capture_eV": 0.12, "emission_peak_if_radiative_eV": 0.63, "emission_width_at_300_K_eV": 0.55}}, "ground_state": {"method": "r²SCAN", "program": "our DFT code", "energy_above_hull_meV_per_atom": 0, "magnetic_order": "none"}, "notes_on_the_results": {"notes": ["By its imaginary polar vibration the perfect crystal would distort at 0 K, and these numbers are for the undistorted form.", "Charges from +2 to 0 were calculated, in a supercell of 144 atoms whose images lie 11.4 Å apart. There, at one mean-value k-point, away from Γ, VASP relaxed seven defect structures with PBEsol, and then, with r²SCAN, the best at each charge that the defect held. A relaxation stops, often at its first step in the second functional, once it is predicted to gain under 4 meV more in the first or 8 meV in the second, and that gain is counted. One that runs out of steps may have up to 50 meV left. The size correction (after Kumagai and Oba) uses a static permittivity taken as 18 to over 200 by axis. In our DFT code's perturbation theory with r²SCAN a polar vibration is imaginary, at 37i cm⁻¹, so the crystal has no static permittivity of its own, and that vibration is taken as real and very soft. Of three sites it is on the one that is lowest at a charge of +2, by 0.05 and 0.25 eV in PBEsol. Its other charges were started only there, and on another site its levels may differ. Of the four sites that O has, only three were calculated.", "Aligned by the mean electrostatic potential, HSE06's valence-band top lies 0.29 eV below r²SCAN's, and its conduction-band bottom 0.41 eV above r²SCAN's, whose gap is 1.97 eV with the supercell's settings. Unless it is said below, a deep level stays put while those edges move, so its depth changes by that edge's shift.", "At a charge of +2, its nearest Nb (at first 2.00 Å away) moves about 0.25 Å outwards. At a charge of +1, with one unpaired electron and 52% of the atoms' spin on one Nb, its nearest Nb (at first 2.00 Å away) moves about 0.1 Å outwards. At a charge of 0, its nearest Nb (at first 2.00 Å away) moves about 0.05 Å outwards.", "At a charge of +1 the defect can capture a hole from the valence-band top, which frees 1.47 eV. The atoms then move, by 3.8 amu^½ Å in mass-weighted distance, and give 0.84 eV to phonons, so the emission peaks at 0.63 eV. Of that relaxation, 0.25 eV is the correction for the cell's size, mostly for the ions' polarisation beyond it. The motion and its forces are only those within the cell. By the forces that set off that motion, the phonons' mean energy is 48 meV, and so the Huang–Rhys factor is 17. That makes the band 0.47 eV wide at half its height in the cold, and 0.55 eV at 300 K. The two states' parabolas cross 0.12 eV up, which is the classical barrier to capture without light. Any error in HSE06's gap passes into these energies. Stiff modes rule the phonons' mean energy, so the Huang–Rhys factor is a lower bound. In our tests in GaN, this method's emission peaks were 0.15 to 0.9 eV too low.", "No run was made at a negative charge, since the search stops where PBEsol shows no level of the defect's own for more electrons, so such a state isn't ruled out.", "F₂ and O₂ are taken as no richer than at 1000 K and 1 bar, and all else is at 0 K. With the Fermi level less than 0.71 eV above the valence-band top its energy is below zero, so it would form until it had pushed the Fermi level back."]}, "run_times": {"this_property": ["Our DFT code, r²SCAN single point (48 atoms, 12 k-points): 34 s on 4 vCPUs (AMD EPYC).", "Our DFT code, HSE06 single point (48 atoms, 10 k-points): 8.6 min on 32 vCPUs (AMD EPYC).", "Our DFT code, r²SCAN single point with band energies (48 atoms, 24 k-points, bands at 4 k-points): 16 s on 16 vCPUs (AMD EPYC).", "Our DFT code, r²SCAN DFPT Γ-point phonons, permittivity and Born charges with their ground state (48 atoms, 20 k-points, further k-points of its own for the field's response): 6.8 min on 16 vCPUs (AMD EPYC).", "Our DFT code, r²SCAN DFPT Γ-point phonons with their ground state (48 atoms, 72 k-points): 26 min on 16 vCPUs (AMD EPYC).", "pydefect, finite-size charge corrections, 10 runs: 5 to 7 s each on 4 vCPUs (AMD EPYC), summing to 62 s.", "Its runs, timed or not, include those on the perfect crystal, and any on an element, but not those behind its hull of competing phases."]}}